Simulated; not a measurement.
{"material": "amorphous In₅₁Sn₃₆Ga₁₃ oxide", "family": "amorphous oxide semiconductors", "design": {"base": "In", "second": "Ga", "second_percent": 13, "third": "Sn", "third_percent": 36, "fourth": null, "fourth_percent": 0}, "nominal_atomic_percent": {"Ga": 4.85, "In": 19.03, "O": 62.69, "Sn": 13.43}, "method": "One cell of this glass, which learned potentials quenched from the melt and DFT then relaxed. One cell's values scatter about the glass's. Springs kept the hot anions from pairing. So fast a quench leaves more disorder than a real glass has, and the composition may really crystallise or unmix. VASP then calculated the cells in r²SCAN+rVV10 at one k-point, without spin. A cell counts as relaxed if no force is over 0.15 eV/Å. A learned potential proposes how the ions follow a strain or a field, and directions in which it slides are pinned. That can leave one cell's modulus a fifth too high. The moduli are Voigt's averages, an upper bound. Neighbours are counted within 1.32 times the cation's usual distance to its three nearest anions, and their means are over the cations. The mean bond length averages each kind of bond's median. The formation energy is from the elements' crystals and molecules, whose runs had their own cutoff and k-meshes, with no correction. The electrons' responses are plain r²SCAN's. ε∞ is from our DFT code, by perturbation theory on a 3×3×3 mesh, with the cells as VASP had relaxed them. The ions' part of κ is VASP's, with Born charges from a finite field at one k-point. The spectrum is VASP's, of independent electrons on a 3×3×3 mesh, with the empty bands raised by HSE06's shift. Tauc's line is fitted where α is 30,000 to 200,000 per cm, and no gap is given where it ends well below the cells' lowest transitions. The index is at 633 nm, from our DFT code's ε∞, with that spectrum's dispersion.", "check_against_measurements": {"summary": "Against measurements on dense films and bulk glasses of oxides and oxynitrides, this method's mean error, and its root-mean-square error in a change, were: density 1% low and 5% (45 cases); Young's modulus 18% low and 21% (29 cases); index 1% high and 3% (34 cases); dielectric constant κ 3% low and 37% (76 cases); Tauc gap 13% low and 23% (31 cases, and 1 with no value). Over amorphous materials of all sorts, they were 1% high and 2% for 50 bond lengths, and 1% high and 13% for 53 coordination numbers. No formation energy or thermal conductivity was compared. Those cases had ε∞ from VASP's finite field at one k-point, so the index and κ with our DFT code's ε∞ haven't been compared with measurements.", "properties": {"density": {"bar": "met", "least_change_taken_as_resolved": "12%"}, "Young's modulus": {"bar": "missed, with an error in a change of 21% (23% among films), against a bar of 11% and 64% for predicting no change", "least_change_taken_as_resolved": "26%"}, "refractive index": {"bar": "missed, with an error in a change of 4.1% among films, against a bar of 3.5% and 19% for predicting no change", "least_change_taken_as_resolved": "7%"}, "dielectric constant κ": {"bar": "missed, with an error in a change of 37% (45% among films), against a bar of 15% and 90% for predicting no change", "least_change_taken_as_resolved": "57%"}, "mean bond length": {"bar": "missed, with an error in a change of 2.7% among films, against a bar of 2% and 22% for predicting no change", "least_change_taken_as_resolved": "4%"}, "mean coordination number": {"bar": "missed, with an error in a change of 13% (15% among films), against a bar of 10% and 69% for predicting no change", "least_change_taken_as_resolved": "17%"}}}, "atoms_in_the_cell": {"Ga": 5, "In": 19, "O": 64, "Sn": 14}, "density_g_per_cm3": 6.5, "youngs_modulus_gpa": 107.399, "mean_coordination": 5.5, "mean_bond_length_angstrom": 2.096, "formation_energy_ev_per_atom": -1.795, "static_dielectric_constant": 14.979, "refractive_index": 2.138, "bulk_modulus_gpa": 105.213, "shear_modulus_gpa": 40.379, "electronic_dielectric_constant": 4.3, "hse06_gap_between_levels_at_gamma_ev": 2.016, "failures": [], "structure_from_the_learned_potential": {"cubic_cell_side_angstrom": 11.018, "positions_angstrom": {"Ga": [[9.12, 5.308, 4.05], [1.882, 8.178, 10.276], [7.488, 8.788, 8.138], [4.216, 1.854, 9.165], [10.964, 3.683, 6.195]], "In": [[2.284, 5.871, 4.871], [9.615, 8.912, 10.951], [7.548, 3.203, 1.954], [1.028, 0.012, 2.334], [6.066, 1.001, 5.764], [0.087, 5.852, 0.962], [1.814, 3.111, 0.306], [5.946, 4.697, 4.708], [6.671, 3.129, 8.085], [4.423, 6.106, 7.989], [6.465, 10.606, 2.585], [7.888, 7.733, 2.595], [3.29, 10.613, 4.694], [0.812, 8.797, 7.194], [3.768, 10.499, 0.892], [4.212, 10.055, 7.871], [6.279, 0.107, 10.372], [9.144, 5.989, 7.558], [3.539, 3.081, 6.447]], "O": [[3.803, 7.419, 4.466], [9.213, 9.305, 8.733], [10.674, 10.745, 10.957], [1.552, 5.031, 10.421], [10.333, 10.156, 6.267], [4.49, 8.07, 7.252], [9.615, 5.303, 10.525], [6.292, 8.647, 3.604], [9.959, 6.483, 2.788], [4.6, 1.217, 7.437], [5.903, 2.158, 9.82], [3.74, 3.533, 1.117], [3.104, 8.442, 0.563], [7.954, 4.573, 8.827], [6.834, 4.773, 0.774], [2.275, 10.347, 6.697], [6.445, 3.045, 6.016], [7.255, 1.199, 1.532], [1.561, 2.531, 6.555], [3.105, 9.673, 2.848], [7.423, 5.943, 3.755], [5.714, 9.804, 0.837], [2.066, 0.696, 0.64], [0.98, 7.627, 5.363], [8.117, 7.455, 0.525], [1.249, 10.907, 4.398], [4.61, 3.918, 8.075], [0.564, 4.027, 1.712], [9.234, 8.554, 4.132], [4.689, 6.365, 2.029], [1.661, 6.705, 2.827], [5.441, 5.968, 9.94], [10.769, 4.308, 8.017], [1.952, 2.138, 2.967], [8.751, 2.273, 8.264], [8.286, 0.29, 10.13], [7.446, 8.469, 6.285], [0.074, 0.733, 8.094], [0.635, 4.49, 4.626], [1.558, 9.645, 9.171], [4.095, 1.59, 4.902], [9.379, 4.956, 5.84], [4.072, 0.021, 9.818], [7.794, 0.1, 6.881], [0.233, 7.584, 10.842], [5.794, 3.449, 3.056], [5.04, 10.073, 5.673], [2.471, 2.192, 9.434], [4.584, 0.815, 2.397], [3.731, 4.238, 4.575], [10.374, 1.248, 2.436], [7.748, 7.054, 8.645], [0.117, 2.278, 10.344], [2.588, 7.097, 8.938], [5.745, 6.096, 6.19], [8.861, 2.746, 0.381], [0.317, 9.137, 2.098], [7.437, 0.244, 4.308], [6.154, 9.784, 8.759], [8.559, 9.86, 1.58], [2.503, 5.269, 6.961], [9.148, 3.677, 3.23], [10.445, 2.121, 5.23], [10.954, 7.021, 7.923]], "Sn": [[9.144, 0.297, 8.333], [5.528, 8.022, 5.461], [8.519, 9.943, 5.346], [9.146, 0.763, 0.907], [4.873, 5.07, 0.617], [3.932, 2.593, 3.094], [0.112, 7.978, 3.617], [1.274, 5.625, 8.549], [0.701, 0.749, 6.112], [7.605, 5.95, 10.339], [1.164, 0.565, 9.808], [9.632, 3.43, 9.691], [0.062, 2.947, 3.324], [3.364, 7.732, 2.472]]}}, "structure_relaxed_by_dft": {"cubic_cell_side_angstrom": 11.004, "positions_angstrom": {"Ga": [[9.112, 5.304, 4.051], [1.888, 8.165, 10.257], [7.476, 8.791, 8.134], [4.212, 1.865, 9.156], [10.936, 3.673, 6.194]], "In": [[2.274, 5.86, 4.863], [9.615, 8.899, 10.949], [7.539, 3.198, 1.955], [1.023, 0.012, 2.326], [6.069, 1.004, 5.754], [0.089, 5.845, 0.967], [1.812, 3.101, 0.308], [5.935, 4.696, 4.694], [6.665, 3.125, 8.076], [4.426, 6.104, 7.975], [6.459, 10.589, 2.581], [7.874, 7.72, 2.593], [3.287, 10.603, 4.689], [0.809, 8.783, 7.188], [3.758, 10.479, 0.892], [4.205, 10.05, 7.867], [6.269, 0.127, 10.384], [9.119, 5.997, 7.553], [3.536, 3.088, 6.441]], "O": [[3.801, 7.401, 4.463], [9.216, 9.296, 8.724], [10.661, 10.739, 10.935], [1.577, 5.029, 10.416], [10.317, 10.14, 6.26], [4.5, 8.069, 7.254], [9.607, 5.296, 10.516], [6.275, 8.633, 3.599], [9.951, 6.478, 2.784], [4.612, 1.218, 7.433], [5.902, 2.178, 9.828], [3.739, 3.517, 1.122], [3.117, 8.417, 0.559], [7.937, 4.573, 8.819], [6.815, 4.769, 0.78], [2.278, 10.339, 6.689], [6.437, 3.051, 6.008], [7.216, 1.197, 1.504], [1.563, 2.519, 6.533], [3.094, 9.655, 2.847], [7.408, 5.937, 3.743], [5.705, 9.77, 0.838], [2.063, 0.709, 0.638], [0.975, 7.617, 5.355], [8.121, 7.439, 0.533], [1.227, 10.855, 4.389], [4.601, 3.916, 8.082], [0.571, 4.019, 1.712], [9.231, 8.555, 4.115], [4.688, 6.335, 2.034], [1.665, 6.693, 2.81], [5.429, 5.973, 9.927], [10.758, 4.299, 8.018], [1.946, 2.121, 2.988], [8.743, 2.276, 8.238], [8.274, 0.307, 10.109], [7.452, 8.443, 6.275], [0.081, 0.729, 8.077], [0.623, 4.487, 4.621], [1.563, 9.639, 9.156], [4.087, 1.587, 4.902], [9.358, 4.952, 5.845], [4.053, 0.03, 9.815], [7.781, 0.09, 6.874], [0.236, 7.565, 10.816], [5.796, 3.419, 3.068], [5.047, 10.062, 5.663], [2.459, 2.208, 9.41], [4.571, 0.806, 2.396], [3.722, 4.237, 4.559], [10.354, 1.246, 2.43], [7.728, 7.056, 8.652], [0.118, 2.279, 10.323], [2.592, 7.089, 8.909], [5.742, 6.087, 6.184], [8.85, 2.749, 0.381], [0.308, 9.121, 2.066], [7.442, 0.245, 4.296], [6.143, 9.796, 8.759], [8.539, 9.856, 1.577], [2.499, 5.246, 6.947], [9.138, 3.672, 3.225], [10.414, 2.107, 5.227], [10.94, 7.006, 7.905]], "Sn": [[9.137, 0.302, 8.321], [5.522, 8.013, 5.456], [8.511, 9.927, 5.34], [9.128, 0.767, 0.901], [4.857, 5.059, 0.6], [3.926, 2.588, 3.094], [0.121, 7.978, 3.603], [1.275, 5.612, 8.539], [0.698, 0.743, 6.095], [7.596, 5.943, 10.335], [1.168, 0.569, 9.79], [9.62, 3.426, 9.675], [0.061, 2.941, 3.321], [3.372, 7.716, 2.469]]}}, "run_times": ["r²SCAN response to a field in our DFT code, 4 runs (99 to 102 atoms): 28 to 36 s each on one H100."]}